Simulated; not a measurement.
{"formula": "La2Ni3Sn5", "space_group": "Ibam", "property": "electric field gradients and quadrupole couplings", "method": {"name": "r²SCAN", "program": "our DFT code", "known_error": "In our tests on 74 crystals, 83 quadrupole couplings of various elements lay typically 10% from the measured ones, and within 25% four times in five, though small ones can be far off."}, "notes": ["The gradients are for atoms at rest. Vzz is the tensor's principal value of largest size. A coupling is the size of eQVzz/h, for the isotope's tabulated quadrupole moment Q (Stone, IAEA, INDC(NDS)-0833, 2021). A site's number counts its element's sites in the structure's order.", "Spin–orbit coupling is left out, which can move the gradients at and beside Sn. In our tests it moved some heavy elements' by next to nothing, and Bi's in Bi₂Se₃ by over half."], "caution": "Some of these results are doubtful; see the notes after them.", "values": {"sites": {"La": {"Vzz_1e21_V_per_m2": 1.78, "asymmetry": 0.49, "Vzz_axis": "along a", "isotope": "139La", "quadrupole_coupling_size_MHz": 8.88, "highest_NQR_line_MHz": 1.86}, "Ni1": {"Vzz_1e21_V_per_m2": 0.76, "asymmetry": 0.79, "isotope": "61Ni", "quadrupole_coupling_size_MHz": 2.97, "highest_NQR_line_MHz": 1.63}, "Ni2": {"Vzz_1e21_V_per_m2": -1.34, "asymmetry": 0.03, "isotope": "61Ni", "quadrupole_coupling_size_MHz": 5.23, "highest_NQR_line_MHz": 2.62}, "Sn1": {"Vzz_1e21_V_per_m2": -6.28, "asymmetry": 0.56}, "Sn2": {"Vzz_1e21_V_per_m2": -17.4, "asymmetry": 0.13}, "Sn3": {"Vzz_1e21_V_per_m2": -17.0, "asymmetry": 0.44}}}, "structure": {"cell": {"a": 10.528, "b": 12.787, "c": 6.447}, "sites": [["La", "8j", 0.2404, 0.3624, 0], ["Ni", "4a", 0, 0, 0.25], ["Ni", "8j", 0.1105, 0.6319, 0], ["Sn", "4b", 0.5, 0, 0.25], ["Sn", "8g", 0, 0.2424, 0.25], ["Sn", "8j", 0.1556, 0.0948, 0]], "relaxed_in": "r²SCAN", "starting_structure": "a calculated one from the Alexandria database"}, "ground_state": {"method": "r²SCAN", "program": "our DFT code", "energy_above_hull_meV_per_atom": 34, "magnetic_order": "none"}, "notes_on_the_results": {"notes": ["The gradient at Ni1 and Ni2 is less sure than the known error says. In our repeats of gradients over 0.3 × 10²¹ V/m² that passed our other checks, our DFT code's and VASP's sizes differed by over a quarter at 17 of 48 sites of Ni and 12 of 44 of Ir, against 4% of all others.", "At Ni1, Ni2, Sn1, Sn2 and Sn3, a coarser mesh of k-points may change the gradient by up to a quarter, or by 0.04 × 10²¹ V/m² where it is small."]}, "run_times": {"this_property": ["Our DFT code, r²SCAN single point with electric field gradients, 2 runs (20 atoms): 40 s (256 k-points) and 65 s (540 k-points) on 16 vCPUs (Intel Xeon)."]}}